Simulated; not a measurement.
{"formula": "CoP3", "space_group": "Im-3", "property": "point defect", "of": {"defect": "interstitial H"}, "method": {"name": "r²SCAN supercell at one k-point, searched from several starting structures in PBEsol, corrected for its size, and set against HSE06's band edges", "program": "VASP 6.6.1, with our DFT code for the band edges and the permittivity, and pydefect 0.10.1 for the correction", "known_error": "Hydrogen's levels were 0.07 eV from measured ones on average in eight semiconductors; formation energies were 0.5 eV off for Schottky and Frenkel pairs, nearly all in halides, and a like calculation of neutral oxygen vacancies was 0.8 eV off; those tests had no host whose gap r²SCAN closes."}, "notes": ["H₂ is taken as no richer than at 1000 K and 1 bar, and all else is at 0 K."], "caution": "Some of these results are doubtful; see the notes after them.", "structure": {"cell": {"a": 7.69}, "sites": [["Co", "8c", 0.25, 0.25, 0.25], ["P", "24g", 0, 0.1455, 0.3478]], "relaxed_in": "r²SCAN", "starting_structure": "a measured one from the Crystallography Open Database"}, "values": {"host_band_gap_eV": 0.19, "stable_charges": [1, -1], "further_charges_may_be_stable": true, "transition_levels": [{"charges": "+1/-1", "above_valence_band_eV": 0.05, "below_conduction_band_eV": 0.14}], "formation_energy_with_fermi_level_at_valence_band_top_eV": {"+1": 2.15, "-1": 2.24}, "formation_energy_with_fermi_level_in_mid_gap_eV": 2.14, "growth_for_these_energies": {"favours_the_defect": "most", "chemical_potentials_from_elements_at_0_K_eV": {"H": -0.71}, "in_equilibrium_with": ["H₂ gas at 1000 K and 1 bar"]}}, "ground_state": {"method": "r²SCAN", "program": "our DFT code", "energy_above_hull_meV_per_atom": 0, "magnetic_order": "none"}, "notes_on_the_results": {"notes": ["Charges from +1 to −1 were calculated, in a supercell of 64 atoms whose images lie 10.9 Å apart. There, at one mean-value k-point, away from Γ, VASP relaxed ten defect structures with PBEsol, and then, with r²SCAN, the best at each charge that the defect held. A relaxation stops, often at its first step in the second functional, once it is predicted to gain under 4 meV more in the first or 8 meV in the second, and that gain is counted. One that runs out of steps may have up to 50 meV left. The size correction (after Kumagai and Oba) uses a static permittivity of 16.8, from our DFT code's perturbation theory with r²SCAN. That functional gives this crystal next to no gap, so the permittivity is a rough one, from a coarse k-mesh that avoids the points of high symmetry, and with the response to a field in HSE06.", "Aligned by the mean electrostatic potential, HSE06's valence-band top lies 0.15 eV below r²SCAN's, and its conduction-band bottom 0.14 eV above r²SCAN's, whose bands overlap by 0.10 eV with the supercell's settings. Since its bands meet or nearly do, r²SCAN's edges needn't be the same states as HSE06's, so whatever rests on them is rough. Unless it is said below, a deep level stays put while those edges move, so its depth changes by that edge's shift.", "The level (+1/−1) takes more than one electron at once, but there the charge 0 lies 0.04 eV higher by a hydrogen-like estimate, so near that a negative U isn't shown.", "At a charge of +1, it has 1 Co at 1.49 Å. At a charge of −1, it has 12 P at 2.75 to 2.97 Å and 4 Co at 3.24 to 3.33 Å.", "The level (+1/−1) lies so near the valence-band top that the charge +1 may not be stable. Only the nearest neighbours are listed, so longer bonds may be left out. HSE06 may make the gap of a non-magnetic compound of Co far too wide, as it does pyrite's by over 1 eV, so levels may lie nearer one edge or both than is given. The edges' error also passes into the formation energies of charged states, and of those with a shallow or localised carrier.", "The remaining notes are on the crystal's structure and ground state.", "The ground state's bands, in r²SCAN, touch or overlap only slightly, and that functional can close a real gap."]}, "run_times": {"this_property": ["Our DFT code, r²SCAN single point (16 atoms, 4×4×4 k-mesh): 7 s on 4 vCPUs (AMD EPYC).", "Our DFT code, HSE06 single point with band energies, 2 runs (16 atoms, 4×4×4 k-mesh): 35 s (bands at 1 k-point) and 47 s (bands at 2 k-points) on 16 vCPUs (AMD EPYC).", "Our DFT code, r²SCAN single point with band energies (16 atoms, 5×5×5 k-mesh, bands at 4 k-points): 6 s on 4 vCPUs (AMD EPYC).", "Our DFT code, r²SCAN DFPT permittivity and Born charges with their ground state (16 atoms, 32 k-points): 5.9 min on 4 vCPUs (AMD EPYC).", "Our DFT code, HSE06 DFPT permittivity and Born charges with their ground state (16 atoms, 32 k-points): 19 min on 16 vCPUs (AMD EPYC).", "Our DFT code, r²SCAN DFPT Γ-point phonons with their ground state (16 atoms, 32 k-points): 17 min on 16 vCPUs (AMD EPYC).", "pydefect, finite-size charge corrections, 10 runs: 2 to 3 s each on 4 vCPUs, summing to 23 s.", "Its runs, timed or not, include those on the perfect crystal, and any on an element, but not those behind its hull of competing phases."]}}